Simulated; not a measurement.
{"formula": "BaCuSeF", "space_group": "P4/nmm", "property": "relaxed structure and ground state", "method": {"name": "PBE+D3", "program": "dft", "in_general": "The crystal is relaxed with density functional theory in a plane-wave PAW code, using PBE+D3, with spin. That is PBE, a GGA functional, with the D3(BJ) correction for dispersion forces. DFT starts from a learned potential's guess (PET-MAD or PET-OMat) where that lies near the starting structure, and from the starting structure too where the guess goes far. A few collinear magnetic orders are tried wherever a moment survives, and the relaxation keeps the starting symmetry unless such an order lowers it. All this is at 0 K, for perfectly ordered crystals, without zero-point energy, spin–orbit coupling or a Hubbard U."}, "structure": {"origin_choice": 2, "cell": {"a": 4.195, "c": 9.092}, "sites": [["Ba", "2c", 0.25, 0.25, 0.3268], ["Cu", "2a", 0.75, 0.25, 0], ["Se", "2c", 0.25, 0.25, 0.8461], ["F", "2b", 0.75, 0.25, 0.5]], "relaxed_in": "PBE+D3", "starting_structure": "a calculated one from the Materials Project", "before_relaxation": {"space_group": "P4/nmm", "origin_choice": 2, "cell": {"a": 4.264, "c": 9.247}, "sites": [["Ba", "2c", 0.25, 0.25, 0.3276], ["Cu", "2a", 0.75, 0.25, 0], ["Se", "2c", 0.25, 0.25, 0.8488], ["F", "2b", 0.75, 0.25, 0.5]]}}, "values": {"volume_Å3_per_atom": 20.0, "density_g_per_cm3": 6.2, "formation_energy_eV_per_atom": -2.051, "band_gap_eV": 1.43, "least_direct_gap_eV": 1.43, "magnetic_order": "none"}, "notes_on_the_results": {"notes": ["Relaxed BaCuSeF: space group P4/nmm, 8 atoms in the primitive cell, 20.00 Å³ per atom, 6.20 g/cm³", "Neighbours: Ba has 4 F at 2.62 Å and 4 Se at 3.36 Å [BaF₄Se₄ square antiprism]. Cu has 4 Se at 2.52 Å and 4 Cu at 2.97 Å [CuSe₄ tetrahedron]. Se has 4 Cu at 2.52 Å and 4 Ba at 3.36 Å. F has 4 Ba at 2.62 Å. The shortest Ba–Cu distance is 3.64 Å.", "Formation energy: −2.051 eV per atom, from bcc Ba (space group Im-3m), fcc Cu (space group Fm-3m), trigonal Se (space group P3_121) and F₂ molecules.", "Magnetism: no moments survive from a start with parallel spins.", "Band gap (PBE+D3): 1.43 eV, direct, at Γ."]}, "run_times": {"this_calculation": ["PBE+D3 single point, 2 runs (8 atoms): 6 s (256 k-points) and 8 s (64 k-points, spin-polarised) on 4 vCPUs (AMD EPYC).", "PBE+D3 relaxation (8 atoms, 64 k-points, 5 steps): 11 s on 4 vCPUs (AMD EPYC).", "PBE+D3 single point with band energies, 2 runs (8 atoms, 64 k-points): 4 s (bands at 3 k-points) and 6 s (bands at 58 k-points) on 4 vCPUs (AMD EPYC).", "s-dftd3, D3 dispersion energies at several volumes (8 atoms): 2 s on 4 vCPUs (AMD EPYC).", "Together these used 2.5 vCPU-minutes."]}}